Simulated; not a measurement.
{"formula": "Sr2Pt4Ga3Al", "space_group": "P-4m2", "property": "surface energy and work function", "of": {"face": "(1 0 0)", "terminations": ["SrPt2GaAl, with SrPt2Ga2 at 2.13 Å beneath it as cut", "SrPt2Ga2, with SrPt2GaAl at 2.13 Å beneath it as cut"]}, "method": {"name": "r²SCAN on a slab", "program": "dft", "known_error": "In our r²SCAN tests, work functions were 0.2 eV too low on average and up to 0.7 (37 faces of 16 crystals), and five elements' mean surface energies within 21% of measurement; compounds' are untested."}, "notes": ["The surface stress is rough: in our test on one face of a metal, it went from 0.8 to 1.9 N/m with the mesh and the thickness.", "The cut breaks 13.1 Sr–Pt (3.29 to 3.41 Å), 10.9 Sr–Ga (3.27 to 3.45 Å), 6.5 Pt–Ga (2.55 Å), 4.4 Ga–Al (3.02 Å), 4.4 Pt–Pt (3.02 Å), 2.2 Pt–Al (2.55 Å) and 2.2 Sr–Al (3.45 Å) bonds per nm², for the two new faces together.", "The slab's two sides differ, so its energy and stress are their means, and any pair of numbers is in the order of the terminations.", "The slab is bare and stoichiometric. A learned potential (PET-OMat) chose its cut and starting positions, from which r²SCAN relaxed it, with its middle held. A reconstruction may have been missed, and no other thickness was tried.", "The values leave out spin–orbit coupling."], "structure": {"cell": {"a": 4.266, "c": 10.749}, "sites": [["Sr", "2g", 0, 0.5, 0.2477], ["Pt", "1a", 0, 0, 0], ["Pt", "1b", 0.5, 0.5, 0], ["Pt", "2g", 0, 0.5, 0.6303], ["Ga", "1c", 0.5, 0.5, 0.5], ["Ga", "2g", 0, 0.5, 0.8707], ["Al", "1d", 0, 0, 0.5]], "relaxed_in": "r²SCAN", "starting_structure": "a calculated one from the Alexandria database", "slab": {"atoms": 30, "thickness_A": 12.8, "surface_cell": {"a": 4.27, "b": 10.75, "gamma": 90.0}}}, "values": {"mean_surface_energy_J_per_m2": 1.03, "work_function_eV": [3.68, 3.63], "mean_tensile_surface_stress_averaged_over_directions_N_per_m": 1.4, "outer_atoms_move_out_from_slab_middle_A": [{"Sr": 0.07, "Pt": {"least": -0.25, "greatest": -0.04}, "Ga": 0.27, "Al": -0.09}, {"Sr": 0.07, "Pt": {"least": -0.26, "greatest": -0.09}, "Ga": {"least": -0.03, "greatest": 0.24}}]}, "ground_state": {"method": "r²SCAN", "program": "dft", "energy_above_hull_meV_per_atom": 4, "magnetic_order": "none"}, "run_times": {"this_property": ["The learned potential PET-OMat, first guess at the structure, which DFT may not use (10 atoms): 13 s on 4 vCPUs (AMD EPYC).", "The learned potential PET-OMat, screening and relaxations of candidate slabs, 4 runs (at most 112 atoms): from 29 s (1 face) to 4.6 min (13 faces) on 16 vCPUs, summing to 6.5 min.", "r²SCAN relaxation in a fixed cell, 5 runs (cell with vacuum): from 38 s (20 atoms, 81 k-points, 4 steps) to 3.0 min (30 atoms, 36 k-points, 5 steps) on 16 vCPUs, summing to 8.0 min.", "r²SCAN single point, 9 runs: from 18 s (10 atoms, 1,183 k-points) to 2.7 min (30 atoms, 78 k-points, cell with vacuum) on 16 vCPUs, summing to 9.9 min.", "Together these used 6.5 vCPU-hours.", "These runs were for 5 cuts of its faces together."]}}